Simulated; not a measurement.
{"material": "amorphous GaInO₃ on SiGe₃", "family": "amorphous insulators on silicon, germanium and other cubic channels", "design": {"channel": "SiGe3", "host": "Ga", "guest": "In", "share": 0.5, "nitrogen": 0}, "what": "one cell of amorphous GaInO₃", "formula": "Ga24In24O72", "method": "Quenched from the melt with the learned potential PET-MAD, which also gave the vibrations, and relaxed with its cell in r²SCAN (our DFT code). The gap with vibrations is from one snapshot, so its difference from the gap at rest is noisy. A gap is at Γ. It passes over one filled level for every 20 anions, and up to as many empty ones that are spread over fewer than ten atoms. The optical permittivity is from r²SCAN in VASP.", "check_against_measurements": {"summary": "This method failed its check, against internal photoemission from one group on 12 channels and photoemission from seven groups on silicon. Between channels, a change in the insulator's conduction edge over the channel's valence edge was 0.68 eV off (root mean square), where 0.5 was allowed and predicting no change gives 0.70. A change of insulator was 0.69 eV off for electrons, against 0.64, and 0.87 for holes, against 0.92. Without silica, both were about twice as far off as predicting no change. Against internal photoemission, the conduction edges of insulators other than silica lay 0.5 eV too low on silicon, on average, and 0.5 eV too high on germanium. Barriers for holes were 0.7 eV too high on average, and Al₂O₃'s and HfO₂'s on silicon 0.9 to 2.3 eV too high. Nine of the alloy channels weren't compared, SiGe among them. The channel's gap, which the barrier for electrons subtracts, is unchecked, as are the density, the permittivity and the bonds.", "properties": {}}, "caveats": ["By our own rule, a cell is partly crystallised if its cations' strongest Bragg peak is over half a perfect crystal's. Glassy ones have 0.15 to 0.4 of it, and some lie between.", "The hybrid's gaps of these glasses can miss those of real films by about 2 eV either way. Silica's is 9.9 eV against a measured 8.9 (Afanas'ev and Stesmans, 2000)."], "quench_ps": 14.4, "partly_crystallised": false, "density_g_cm3": 6.055, "optical_permittivity_zz": 4.047, "gap_ev": {"r2scan": 1.755, "hse06": 2.783, "dielectric_dependent_pbe0": 3.481, "dielectric_dependent_pbe0_with_vibrations": 3.159}, "cations": {"Ga": {"anions_around": 4.708, "median_bond_angstrom": 1.899}, "In": {"anions_around": 5.5, "median_bond_angstrom": 2.161}}, "largest_force_left_ev_angstrom": 0.014, "structure_from_learned_potential": {"lattice_angstrom": [[11.554, 0.0, 0.0], [0.0, 11.554, 0.0], [0.0, 0.0, 11.554]], "sites_fractional": [["O", 0.4588, 0.0023, 0.5943], ["Ga", 0.4964, 0.2972, 0.8282], ["In", 0.491, 0.184, 0.5703], ["Ga", 0.8328, 0.7462, 0.364], ["In", 0.9994, 0.1472, 0.0759], ["O", 0.8777, 0.2065, 0.7129], ["O", 0.1064, 0.3195, 0.5324], ["O", 0.5916, 0.7951, 0.6257], ["O", 0.0189, 0.7658, 0.9883], ["In", 0.1945, 0.2112, 0.8388], ["O", 0.6817, 0.5483, 0.6478], ["In", 0.3275, 0.4922, 0.7542], ["O", 0.918, 0.0499, 0.9223], ["O", 0.5088, 0.6093, 0.4426], ["In", 0.8198, 0.9881, 0.2383], ["Ga", 0.4939, 0.7516, 0.504], ["O", 0.2482, 0.8024, 0.7826], ["Ga", 0.2481, 0.0704, 0.1464], ["O", 0.9339, 0.4786, 0.5965], ["In", 0.0926, 0.8351, 0.2221], ["O", 0.5001, 0.9173, 0.832], ["O", 0.3067, 0.5732, 0.925], ["O", 0.5329, 0.977, 0.2047], ["O", 0.7335, 0.8713, 0.0021], ["O", 0.373, 0.9997, 0.0382], ["O", 0.6618, 0.4421, 0.406], ["In", 0.9492, 0.3839, 0.9156], ["O", 0.2297, 0.3281, 0.3399], ["In", 0.4022, 0.5641, 0.2922], ["O", 0.008, 0.5234, 0.0147], ["O", 0.7725, 0.7673, 0.7875], ["O", 0.0155, 0.6485, 0.7992], ["In", 0.2531, 0.9073, 0.9284], ["O", 0.2445, 0.7902, 0.0662], ["O", 0.6664, 0.3209, 0.8268], ["O", 0.7952, 0.6517, 0.0783], ["O", 0.7962, 0.7049, 0.5125], ["O", 0.4951, 0.4576, 0.8363], ["Ga", 0.5614, 0.0037, 0.3597], ["In", 0.2017, 0.3333, 0.1516], ["O", 0.0959, 0.138, 0.7093], ["O", 0.5635, 0.34, 0.6098], ["In", 0.1598, 0.6304, 0.0263], ["Ga", 0.6222, 0.4174, 0.2522], ["Ga", 0.0061, 0.9208, 0.9734], ["In", 0.0382, 0.9107, 0.4947], ["Ga", 0.7238, 0.7029, 0.6514], ["Ga", 0.966, 0.3185, 0.6227], ["In", 0.1714, 0.1445, 0.5428], ["O", 0.2973, 0.0482, 0.8127], ["O", 0.8821, 0.2845, 0.48], ["O", 0.1874, 0.5702, 0.6586], ["O", 0.2045, 0.5503, 0.4228], ["Ga", 0.7737, 0.2552, 0.1475], ["O", 0.0743, 0.7634, 0.5959], ["O", 0.3511, 0.1983, 0.1841], ["In", 0.9028, 0.535, 0.1689], ["Ga", 0.3033, 0.8597, 0.3908], ["O", 0.7114, 0.0518, 0.816], ["O", 0.729, 0.817, 0.2609], ["O", 0.1424, 0.0279, 0.0138], ["O", 0.2514, 0.9474, 0.2513], ["Ga", 0.6914, 0.7619, 0.1192], ["Ga", 0.9598, 0.0543, 0.7468], ["O", 0.0255, 0.0953, 0.4398], ["Ga", 0.7618, 0.0241, 0.9614], ["Ga", 0.6702, 0.4853, 0.7983], ["O", 0.3524, 0.7342, 0.2796], ["O", 0.3337, 0.7652, 0.5443], ["O", 0.4931, 0.1455, 0.3866], ["O", 0.9371, 0.8682, 0.3478], ["In", 0.8005, 0.5128, 0.4853], ["O", 0.1255, 0.1705, 0.2025], ["In", 0.8745, 0.6636, 0.9153], ["O", 0.8778, 0.5967, 0.3368], ["Ga", 0.7153, 0.1998, 0.7397], ["Ga", 0.1332, 0.5405, 0.2826], ["O", 0.4719, 0.878, 0.4052], ["In", 0.0161, 0.2586, 0.3481], ["In", 0.6098, 0.9702, 0.6834], ["O", 0.8863, 0.1727, 0.2375], ["O", 0.8251, 0.4994, 0.8507], ["Ga", 0.524, 0.4525, 0.5051], ["O", 0.0495, 0.3786, 0.7647], ["Ga", 0.0893, 0.7795, 0.7522], ["Ga", 0.1949, 0.6763, 0.5279], ["O", 0.1197, 0.2795, 0.9893], ["Ga", 0.376, 0.2501, 0.3436], ["O", 0.6175, 0.2673, 0.1946], ["Ga", 0.4462, 0.0667, 0.8758], ["O", 0.3282, 0.3137, 0.7927], ["O", 0.2201, 0.9715, 0.5222], ["O", 0.2531, 0.5092, 0.1704], ["O", 0.4532, 0.3953, 0.3541], ["In", 0.6145, 0.7915, 0.8859], ["O", 0.5362, 0.749, 0.063], ["O", 0.6783, 0.1204, 0.6006], ["In", 0.4788, 0.5644, 0.9947], ["O", 0.0376, 0.4137, 0.2456], ["O", 0.7203, 0.0236, 0.3845], ["O", 0.5258, 0.5189, 0.1641], ["O", 0.3676, 0.4666, 0.5749], ["In", 0.5217, 0.1366, 0.1254], ["O", 0.9076, 0.9826, 0.6108], ["O", 0.5134, 0.1547, 0.7533], ["Ga", 0.04, 0.5294, 0.7013], ["O", 0.1555, 0.7909, 0.3934], ["O", 0.8726, 0.2629, 0.0177], ["Ga", 0.2471, 0.3968, 0.4932], ["O", 0.4802, 0.1971, 0.9632], ["O", 0.0677, 0.6574, 0.1978], ["O", 0.7232, 0.0913, 0.0983], ["In", 0.4084, 0.8491, 0.1522], ["O", 0.7738, 0.4132, 0.1867], ["In", 0.3216, 0.9182, 0.6646], ["In", 0.8313, 0.112, 0.502], ["O", 0.3234, 0.2348, 0.5114], ["O", 0.0437, 0.9204, 0.8089], ["O", 0.9689, 0.9543, 0.1346], ["O", 0.6203, 0.6165, 0.8932]]}, "structure_after_r2scan": {"lattice_angstrom": [[11.299, -0.078, -0.257], [-0.078, 11.544, 0.135], [-0.257, 0.135, 11.741]], "sites_fractional": [["O", 0.4871, 0.9958, 0.6474], ["Ga", 0.4969, 0.293, 0.8536], ["In", 0.4966, 0.1697, 0.561], ["Ga", 0.8329, 0.739, 0.3634], ["In", 0.9929, 0.1466, 0.0686], ["O", 0.8634, 0.2226, 0.6858], ["O", 0.1234, 0.3255, 0.5566], ["O", 0.6047, 0.7937, 0.6119], ["O", 0.0141, 0.7748, 0.9967], ["In", 0.1991, 0.1874, 0.8644], ["O", 0.6421, 0.5434, 0.6559], ["In", 0.3185, 0.4819, 0.7698], ["O", 0.9008, 0.0559, 0.9088], ["O", 0.5045, 0.6106, 0.451], ["In", 0.8144, 0.9863, 0.2351], ["Ga", 0.4908, 0.7529, 0.5044], ["O", 0.2389, 0.8101, 0.7853], ["Ga", 0.2446, 0.0706, 0.1565], ["O", 0.9263, 0.4858, 0.6004], ["In", 0.0768, 0.8355, 0.2234], ["O", 0.4613, 0.8956, 0.8635], ["O", 0.2997, 0.5705, 0.929], ["O", 0.5435, 0.9708, 0.2075], ["O", 0.7387, 0.8605, 0.9945], ["O", 0.3618, 0.0102, 0.069], ["O", 0.6546, 0.4594, 0.3876], ["In", 0.9434, 0.3905, 0.9151], ["O", 0.2118, 0.3114, 0.347], ["In", 0.4121, 0.5598, 0.297], ["O", 0.0111, 0.526, 0.0143], ["O", 0.7733, 0.766, 0.767], ["O", 0.021, 0.6558, 0.8079], ["In", 0.2841, 0.9174, 0.9249], ["O", 0.2595, 0.7924, 0.0538], ["O", 0.6754, 0.3316, 0.8257], ["O", 0.793, 0.6429, 0.0726], ["O", 0.7904, 0.6799, 0.5016], ["O", 0.496, 0.4525, 0.8642], ["Ga", 0.563, 0.0044, 0.3572], ["In", 0.1974, 0.3364, 0.1509], ["O", 0.0816, 0.1483, 0.7263], ["O", 0.6101, 0.3262, 0.5689], ["In", 0.1588, 0.6416, 0.0202], ["Ga", 0.6319, 0.4144, 0.2401], ["Ga", 0.008, 0.9285, 0.9629], ["In", 0.0395, 0.9142, 0.494], ["Ga", 0.7231, 0.681, 0.6395], ["Ga", 0.9774, 0.3303, 0.6284], ["In", 0.1718, 0.1497, 0.5723], ["O", 0.312, 0.0554, 0.801], ["O", 0.8938, 0.3065, 0.4611], ["O", 0.1875, 0.5722, 0.6618], ["O", 0.2089, 0.5469, 0.4301], ["Ga", 0.7723, 0.2503, 0.144], ["O", 0.0619, 0.7623, 0.5941], ["O", 0.3497, 0.2086, 0.1868], ["In", 0.9106, 0.5354, 0.1626], ["Ga", 0.3025, 0.8488, 0.3814], ["O", 0.6641, 0.004, 0.8192], ["O", 0.7333, 0.8097, 0.2525], ["O", 0.1403, 0.0361, 0.9909], ["O", 0.2338, 0.9445, 0.2589], ["Ga", 0.6935, 0.755, 0.1111], ["Ga", 0.9449, 0.0611, 0.7458], ["O", 0.0173, 0.101, 0.4584], ["Ga", 0.7482, 0.0189, 0.9561], ["Ga", 0.6585, 0.495, 0.8122], ["O", 0.3627, 0.7344, 0.2852], ["O", 0.3333, 0.7632, 0.5493], ["O", 0.4883, 0.1407, 0.3835], ["O", 0.9356, 0.8694, 0.3475], ["In", 0.8227, 0.487, 0.4511], ["O", 0.121, 0.1642, 0.1988], ["In", 0.8725, 0.6754, 0.9141], ["O", 0.8973, 0.599, 0.3287], ["Ga", 0.6936, 0.2559, 0.6923], ["Ga", 0.1412, 0.5413, 0.2857], ["O", 0.4639, 0.8929, 0.4224], ["In", 0.0266, 0.2547, 0.3429], ["In", 0.6887, 0.9511, 0.6492], ["O", 0.8839, 0.1688, 0.2409], ["O", 0.821, 0.5149, 0.8487], ["Ga", 0.5374, 0.4645, 0.5273], ["O", 0.045, 0.3919, 0.7724], ["Ga", 0.082, 0.7893, 0.7473], ["Ga", 0.1891, 0.674, 0.5312], ["O", 0.114, 0.2811, 0.9928], ["Ga", 0.3675, 0.2474, 0.347], ["O", 0.6141, 0.2624, 0.1867], ["Ga", 0.4902, 0.054, 0.8123], ["O", 0.3244, 0.3096, 0.8301], ["O", 0.2106, 0.9785, 0.5462], ["O", 0.2611, 0.5064, 0.1829], ["O", 0.4201, 0.3982, 0.3903], ["In", 0.6144, 0.8051, 0.8628], ["O", 0.5334, 0.74, 0.0746], ["O", 0.6798, 0.12, 0.5892], ["In", 0.475, 0.5763, 0.9998], ["O", 0.0409, 0.4161, 0.2411], ["O", 0.7249, 0.0196, 0.3862], ["O", 0.5201, 0.508, 0.1657], ["O", 0.3848, 0.4517, 0.6056], ["In", 0.5126, 0.1276, 0.1156], ["O", 0.8762, 0.9861, 0.6154], ["O", 0.5228, 0.196, 0.734], ["Ga", 0.0359, 0.5414, 0.7071], ["O", 0.1526, 0.7865, 0.3997], ["O", 0.8662, 0.2674, 0.0175], ["Ga", 0.2692, 0.3947, 0.4968], ["O", 0.5118, 0.1587, 0.9439], ["O", 0.0808, 0.6604, 0.1943], ["O", 0.7231, 0.0845, 0.0922], ["In", 0.4133, 0.8448, 0.1527], ["O", 0.7838, 0.407, 0.1893], ["In", 0.3309, 0.9072, 0.6678], ["In", 0.8308, 0.1344, 0.4931], ["O", 0.3275, 0.2251, 0.5161], ["O", 0.0193, 0.9201, 0.8016], ["O", 0.9655, 0.9608, 0.1257], ["O", 0.6102, 0.6318, 0.8901]]}, "run_times": ["r²SCAN and HSE06 on the channel's crystal in our DFT code (8 atoms): 227 s on 16 vCPUs (AMD EPYC).", "melt, quench and vibrations of the glass with PET-MAD, 6 runs (120 atoms): 2,327 to 3,367 s each on 4 vCPUs (AMD EPYC).", "r²SCAN relaxation of the glass in our DFT code, 6 runs (120 atoms): 232 to 1,152 s each on 16 vCPUs (Intel Xeon).", "levels of the glass in our DFT code, once with HSE06 and twice with dielectric-dependent PBE0, 6 runs (120 atoms): 432 to 742 s each on 16 vCPUs (AMD EPYC, Intel Xeon).", "melt and quench of the insulator on the channel with PET-MAD, 10 runs (249 atoms): 565 to 1,381 s each on 16 vCPUs (AMD EPYC, Intel Xeon).", "r²SCAN relaxation of the stack in our DFT code, 10 runs (249 atoms): 275 to 1,226 s each on 16 vCPUs (AMD EPYC, Intel Xeon)."]}